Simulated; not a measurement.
{"formula": "RbMnBr2F", "space_group": "P4/mmm", "property": "electric field gradients and quadrupole couplings", "method": {"name": "r²SCAN+U+rVV10 (U = 1.7 eV on Mn)", "program": "dft", "known_error": "In our tests on 74 crystals, none a known magnet or with a U, 83 quadrupole couplings lay typically 10% from the measured ones, but small ones can be far off, and in four salts with nearly degenerate d orbitals Fe's Mössbauer splittings were mostly 1.6 to 3 times too large."}, "notes": ["The gradients are for atoms at rest. Vzz is the tensor's principal value of largest size. A coupling is the size of eQVzz/h, for the isotope's tabulated quadrupole moment Q (Stone, IAEA, INDC(NDS)-0833, 2021).", "The gradients are those of the magnetic state, whose order, uneven filling of the orbitals or slight distortion can give a site a gradient or an asymmetry that the structure's symmetry forbids. Where it makes a site's atoms differ, the largest is given. An NQR line leaves out the hyperfine field of that order, which would split it.", "The remaining notes are on the crystal's structure and ground state.", "In our tests on five chlorides and bromides, the gap in r²SCAN with a U was up to 1.5 eV too narrow. We have tested no fluoride, whose gap may be several eV too narrow.", "r²SCAN+U+rVV10 can choose the wrong magnetic order, or give one to a crystal that really has none."], "structure": {"cell": {"a": 5.514, "c": 4.084}, "sites": [["Rb", "1a", 0, 0, 0], ["Mn", "1d", 0.5, 0.5, 0.5], ["Br", "2e", 0, 0.5, 0.5], ["F", "1c", 0.5, 0.5, 0]], "relaxed_in": "r²SCAN+U+rVV10 (U = 1.7 eV on Mn)", "starting_structure": "a calculated one from the Alexandria database"}, "values": {"sites": {"Rb": {"Vzz_1e21_V_per_m2": 1.52, "asymmetry": 0.0, "isotope": "87Rb", "quadrupole_coupling_size_MHz": 4.9, "highest_NQR_line_MHz": 2.45}, "Mn": {"Vzz_1e21_V_per_m2": -7.02, "asymmetry": 0.0, "isotope": "55Mn", "quadrupole_coupling_size_MHz": 56.0, "highest_NQR_line_MHz": 16.8}, "Br": {"Vzz_1e21_V_per_m2": 18.3, "asymmetry": 0.37, "Vzz_axis": "at right angles to c (towards a neighbouring Mn)", "isotope": "79Br", "quadrupole_coupling_size_MHz": 136, "highest_NQR_line_MHz": 69.8}, "F": {"Vzz_1e21_V_per_m2": 9.46, "asymmetry": 0.0}}}, "ground_state": {"method": "r²SCAN+U+rVV10", "program": "dft", "energy_above_hull_meV_per_atom": 25, "magnetic_order": "antiferromagnetic"}, "notes_on_the_results": {"notes": ["By Löwdin's projections, Br's p orbital along the axis of Vzz holds 1.82 electrons, and the two across it 1.94 each on average. These counts move charge from anions to cations, so they compare only between sites with like neighbours, and to about 0.03 electron. In our tests an imbalance of under 0.2 electron followed the gradient poorly."]}, "run_times": {"this_property": ["r²SCAN+U+rVV10 single point with electric field gradients (10 atoms, 192 k-points, spin-polarised): 51 s on 4 vCPUs (Intel Xeon).", "r²SCAN+U+rVV10 single point (10 atoms, 192 k-points, spin-polarised): 86 s on 4 vCPUs (Intel Xeon).", "Together these used 9.1 vCPU-minutes."]}}